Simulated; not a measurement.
{"formula": "CdZnS2", "space_group": "Pna2_1", "property": "point defect", "of": {"defect": "S vacancy", "site": ["S", "4a", 0.097, 0.1386, 0.6083]}, "method": {"name": "HSE06 supercell at one k-point, with the atoms held where r²SCAN left them after a search in PBEsol, and corrected for its size", "program": "VASP 6.6.1, with our DFT code for the band gap and the permittivities, and pydefect 0.10.1 for the correction", "known_error": "Seven anion vacancies' levels were 0.5 eV from measured ones on average."}, "notes": ["The remaining notes are on the crystal's structure and ground state.", "The gap in r²SCAN is typically 20 to 30% too narrow, by our tests."], "caution": "Some of these results are doubtful; see the notes after them.", "values": {"host_band_gap_eV": 2.69, "stable_charges": [2, 0], "further_charges_may_be_stable": true, "transition_levels": [{"charges": "+2/0", "above_valence_band_eV": 1.47, "below_conduction_band_eV": 1.21}]}, "structure": {"cell": {"a": 6.866, "b": 7.988, "c": 6.5}, "sites": [["Cd", "4a", 0.0876, 0.1235, 0], ["Zn", "4a", 0.0781, 0.6261, -0.0003], ["S", "4a", 0.0678, 0.6115, 0.6402], ["S", "4a", 0.097, 0.1386, 0.6083]], "relaxed_in": "r²SCAN", "starting_structure": "a calculated one from the Alexandria database"}, "ground_state": {"method": "r²SCAN", "program": "our DFT code", "energy_above_hull_meV_per_atom": 6, "magnetic_order": "none"}, "notes_on_the_results": {"notes": ["Charges from +2 to 0 were calculated, in a supercell of 48 atoms whose images lie 9.5 Å apart. There, at one mean-value k-point, away from Γ, VASP relaxed eight defect structures with PBEsol, and then, with r²SCAN, the best at each charge that the defect held. A relaxation stops, often at its first step in the second functional, once it is predicted to gain under 4 meV more in the first or 8 meV in the second, and that gain is counted. One that runs out of steps may have up to 50 meV left. The size correction (after Kumagai and Oba) uses a static permittivity of 8.6 to 9.2 by axis. Of two sites it is on the one that is lowest at a charge of +2, by 0.07 eV in PBEsol. Its other charges were started only there, and on another site its levels may differ.", "VASP then ran HSE06 on three of the defect's structures and on the perfect cell, with the atoms held. Those are the states that were stable in r²SCAN or might become so, and the hybrid hasn't tested any other charge. The valence-band top is the perfect cell's highest level, moved by r²SCAN's step from its k-point to the true top, and the gap of 2.7 eV is HSE06's by our DFT code.", "As the Fermi level rises through the gap, the defect's charge goes from +2 to 0. (+2/0) lies 1.47 eV above the valence-band top and 1.21 eV below the conduction-band bottom. It takes more than one electron at once (negative U), and there the charge +1 lies 0.39 eV higher. No negative state was found to be stable in the gap.", "Counting from the valence-band top, the study from r²SCAN's energies, in the same gap, has (+2/0) at 1.39 eV.", "At a charge of +2, its 2 nearest Zn (at first 2.34 Å away) move about 0.6 Å outwards, and its 2 nearest Cd (at first 2.55 Å away) move about 0.65 Å outwards. At a charge of 0, its 2 nearest Zn (at first 2.34 Å away) move about 0.35 Å outwards, and its 2 nearest Cd (at first 2.55 Å away) move about 0.65 Å inwards.", "No run was made at a negative charge, since the search stops where PBEsol shows no level of the defect's own for more electrons, so such a state isn't ruled out.", "HSE06 often makes so wide a gap too narrow, by a few tenths of an eV or, in the widest, by over 2 eV, so levels may lie further from one edge or both than is given, and one just inside the true gap may be missed."]}, "run_times": {"this_property": ["Our DFT code, r²SCAN single point (16 atoms, 36 k-points): 22 s on 4 vCPUs (AMD EPYC).", "Our DFT code, HSE06 single point (16 atoms, 36 k-points): 91 s on 16 vCPUs (AMD EPYC).", "Our DFT code, r²SCAN single point with band energies (16 atoms, 54 k-points, bands at 4 k-points): 28 s on 4 vCPUs (AMD EPYC).", "Our DFT code, r²SCAN DFPT Γ-point phonons, permittivity and Born charges with their ground state (16 atoms, 48 k-points, 150-point k-mesh for the density and further k-points of its own for the field's response): 2.8 min on 16 vCPUs (AMD EPYC).", "pydefect, finite-size charge corrections, 9 runs: 2 to 3 s each on 4 vCPUs, summing to 19 s.", "Its runs, timed or not, include those on the perfect crystal, and the semilocal search for the defect's structures."]}}